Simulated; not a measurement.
{"formula": "AgPd(SO4)2", "space_group": "C2/m", "property": "orbital make-up of the electronic states", "method": {"name": "r²SCAN, with Löwdin's projections of the states", "program": "our DFT code", "known_error": "In our tests on 61 crystals, our DFT code and VASP agreed within 0.05 eV on a centre and 1 point on a share nine times in ten, but another choice of orbitals often changes a share by 10 to 60% of itself, and typically moves a centre by 0.1 eV, or by 0.3 for an early metal's d and 0.7 for a metal's p."}, "notes": ["Our DFT code projects the states on free atoms' orbitals, made orthogonal by Löwdin's method, and our own script averages over energy, so counts and shares are approximate.", "A shell's centre is the mean energy of the middle 80% of its filled states, over all its element's atoms, and its marks are the means around their 10% and 90% points. Its count includes its share of the bonds, so a formally empty shell has one too.", "What a shell has below the lowest energy that is counted, as in the 2s bands of N, O and F, is left out, so its count can be short.", "Energies are from the valence-band top, and states are counted down to −12 eV. A shell may have gaps between its marks, so its centre is a mean and needn't be a level. Weight in a distant band can pull a mark far out, and the centre too.", "The shares of the highest filled and the lowest empty state are means over any states that are degenerate with them. Those within 0.3 eV can differ, since a flatter band nearby can outweigh that state.", "The rest of the states lies in shells that aren't named, such as most elements' outer s, or in no orbital, as between the atoms. Most metals' empty p shells aren't projected on, so their neighbours' counts and shares take in part of that weight.", "The remaining notes are on the crystal's structure and ground state.", "r²SCAN can choose the wrong magnetic order, or give one to a crystal that really has none."], "caution": "The crystal's structure or ground state is in some doubt; see the notes after the results.", "values": {"filled_shells": {"Ag 4d": {"electrons_per_atom": 9.8, "centre_eV": -1.2, "lower_mark_eV": -2.8, "upper_mark_eV": -0.4}, "Pd 4d": {"electrons_per_atom": 8.2, "centre_eV": -3.02, "lower_mark_eV": -6.6, "upper_mark_eV": -1.0}, "S 3p": {"electrons_per_atom": 1.2, "centre_eV": -7.24, "lower_mark_eV": -8.3, "upper_mark_eV": -3.7}, "O 2p": {"electrons_per_atom": 4.8, "centre_eV": -4.2, "lower_mark_eV": -8.2, "upper_mark_eV": -1.4}}, "shares_within_0.3_eV_of_the_valence_band_top_percent": {"Ag 4d": 51, "O 2p": 33, "Pd 4d": 11, "S 3p": 1, "the rest": 4}, "shares_within_0.3_eV_of_the_conduction_band_bottom_percent": {"Pd 4d": 41, "O 2p": 40, "Ag 4d": 10, "S 3p": 2, "the rest": 7}, "shares_of_the_highest_filled_state_percent": {"Ag 4d": 42, "O 2p": 39, "Pd 4d": 14, "the rest": 3}, "shares_of_the_lowest_empty_state_percent": {"Pd 4d": 44, "O 2p": 36, "Ag 4d": 10, "S 3p": 2, "the rest": 8}}, "structure": {"cell": {"a": 8.281, "b": 5.158, "c": 7.241, "beta": 88.09}, "sites": [["Ag", "2a", 0, 0, 0], ["Pd", "2c", 0, 0, 0.5], ["S", "4i", 0.3614, 0, 0.7185], ["O", "4i", 0.2643, 0, 0.5548], ["O", "4i", 0.2767, 0, 0.8966], ["O", "8j", 0.0286, 0.2629, 0.2872]], "relaxed_in": "r²SCAN", "starting_structure": "a calculated one, made by putting other elements into a structure from the Materials Project or the Crystallography Open Database and relaxing it with the learned potential PET-OMat"}, "ground_state": {"method": "r²SCAN", "program": "our DFT code", "energy_above_hull_meV_per_atom": 0, "magnetic_order": "antiferromagnetic"}, "notes_on_the_results": {"notes": ["The remaining notes are on the crystal's structure and ground state.", "Without a U, the gap in r²SCAN of a compound with moments on an open d shell can be several times too narrow."]}, "run_times": {"this_property": ["Our DFT code, r²SCAN single point with density of states (24 atoms, 144 k-points, 1,152-point k-mesh for the density of states, spin-polarised): 4.0 min on 16 vCPUs (AMD EPYC)."]}}